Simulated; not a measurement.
{"formula": "Ag2HgGeTe2Se2", "space_group": "Fmm2", "property": "relaxed structure and formation energy", "method": {"name": "r²SCAN+rVV10", "program": "dft", "known_error": "On compounds with a large volume per atom in our tests, it missed measured formation enthalpies by 0.06 eV per atom and volumes by 1.7% on average. Its competing phases and elements may have used one too. Put on one zero, their energies agreed within 0.13 meV per atom in nine of ten, but about one magnetic run in fifty ended in another state."}, "notes": ["A learned potential took the relaxation's first steps, and DFT finished it. No distortion of lower symmetry was looked for, except any that an order of spins or orbitals brings, so the crystal may be unstable against one.", "The values with spin–orbit coupling rest on a further run, with no atom moved. All the others leave it out.", "The hull is built from a list of measured and predicted phases of these elements, in the same method. Most of those were relaxed by a learned potential and then loosely by DFT, which in a few left the potential's cell as it was.", "In our tests the cohesive energies of 22 transition metals missed by 0.4 eV per atom on average, and a compound carries its elements' errors in proportion.", "Our list of phases has no other structure of this formula, so none was compared.", "r²SCAN+rVV10 puts Cu's and Ag's filled d levels too high, so such a compound's gap is typically 0.6 to 1.1 eV too narrow, and can close."], "caution": "Some of these results are doubtful; see the notes after them.", "structure": {"cell": {"a": 8.563, "b": 8.821, "c": 12.223}, "sites": [["Ag", "8b", 0.25, 0.25, 0], ["Hg", "4a", 0, 0, 0.2383], ["Ge", "4a", 0, 0, 0.7266], ["Te", "8c", 0, 0.2303, 0.8589], ["Se", "8d", 0.228, 0, 0.6128]], "relaxed_in": "r²SCAN+rVV10", "before_relaxation": {"source": "a calculated one from the Open Quantum Materials Database", "space_group": "Fmm2", "cell": {"a": 8.817, "b": 8.965, "c": 12.303}, "sites": [["Ag", "8b", 0.25, 0.25, 0], ["Hg", "4a", 0, 0, 0.2389], ["Ge", "4a", 0, 0, 0.729], ["Te", "8c", 0, 0.2308, 0.8627], ["Se", "8d", 0.2265, 0, 0.615]]}}, "values": {"formation_energy_eV_per_atom": -0.141, "energy_above_hull_meV_per_atom": 43, "cohesive_energy_eV_per_atom": 2.83, "band_gap_eV": 0.0, "states_at_fermi_level_per_eV_per_atom": 0.013, "unenhanced_sommerfeld_coefficient_mJ_per_K2_per_mol_of_atoms": 0.03, "density_g_per_cm3": 6.49, "volume_Å3_per_atom": 28.85, "magnetic_order": "none", "formation_energy_with_spin_orbit_eV_per_atom": -0.141, "band_gap_with_spin_orbit_eV": 0.0, "states_at_fermi_level_with_spin_orbit_per_eV_per_atom": 0.005, "dimensions_of_bonding": 3, "is_polar": true, "nearest_neighbours_Å": {"Ge–Se": 2.4, "Ge–Te": 2.6, "Ag–Se": 2.61, "Hg–Se": 2.79}, "neighbours": {"Ag": "2 Se at 2.61 Å and 2 Te at 2.75 Å [AgSe₂Te₂ tetrahedron, angles 102 to 116°]", "Hg": "2 Se at 2.79 Å and 2 Te at 2.80 Å [HgSe₂Te₂ tetrahedron, angles 107 to 116°]", "Ge": "2 Se at 2.40 Å and 2 Te at 2.60 Å [GeSe₂Te₂ tetrahedron, angles 103 to 111°]", "Te": "1 Ge at 2.60 Å, 2 Ag at 2.75 Å and 1 Hg at 2.80 Å", "Se": "1 Ge at 2.40 Å, 2 Ag at 2.61 Å and 1 Hg at 2.79 Å"}, "lowest_mixture_of_other_formulas": [{"formula": "Ag2Te", "space_group": "P2_1/c", "share_of_atoms": 0.375, "formation_energy_eV_per_atom": -0.081, "structure_is_from": "the Materials Project"}, {"formula": "GeSe2", "space_group": "I-42d", "share_of_atoms": 0.375, "formation_energy_eV_per_atom": -0.301, "structure_is_from": "the Materials Project"}, {"formula": "HgTe", "space_group": "F-43m", "share_of_atoms": 0.25, "formation_energy_eV_per_atom": -0.161, "structure_is_from": "the Materials Project"}], "energy_above_that_mixture_meV_per_atom": 43}, "notes_on_the_results": {"notes": ["The states at the Fermi level are averaged over about 0.1 eV. The mesh of k-points doesn't resolve so few, so they and the Sommerfeld coefficient are only rough.", "Through its 2 Te and 2 Se, Ag shares corners with 4 Ag (Ag–Te/Se–Ag 102 to 115°), 4 Hg and 4 Ge. Through its 2 Te and 2 Se, Hg shares corners with 8 Ag and 4 Ge. Through its 2 Te and 2 Se, Ge shares corners with 8 Ag and 4 Hg.", "The formation energy is relative to fcc Ag, solid Hg, diamond Ge, trigonal Te and trigonal Se.", "No lower state came from starting with parallel spins.", "Any gap is under 0.05 eV, as the valence and conduction bands touch or nearly do. They are at most 0.01 eV apart.", "With spin–orbit coupling any gap is at most 0.03 eV."]}, "run_times": {"relaxation_and_ground_state": ["The learned potential PET-MAD, first guess at the structure, which DFT may not use (8 atoms): 12 s on 4 vCPUs (AMD EPYC).", "r²SCAN+rVV10 single point, 4 runs (8 atoms): from 9 s (128 k-points, light settings) to 24 s (128 k-points, spin-polarised, light settings) on 4 vCPUs (AMD EPYC), summing to 68 s.", "r²SCAN+rVV10 single point (8 atoms, 400 k-points): 13 s on 16 vCPUs (AMD EPYC).", "r²SCAN+rVV10 relaxation (8 atoms, 189 k-points, 7 steps): 18 s on 16 vCPUs (AMD EPYC).", "r²SCAN+rVV10 single point with band energies, 2 runs (8 atoms, 200 k-points): 23 s (bands at 194 k-points) and 32 s (bands at 551 k-points) on 16 vCPUs (AMD EPYC).", "r²SCAN+rVV10 single point with band energies, 2 runs (8 atoms, 200 k-points): 21 s (bands at 11 k-points) and 23 s (bands at 8 k-points) on 4 vCPUs (AMD EPYC).", "r²SCAN+rVV10 single point with density of states (8 atoms, 75 k-points, 600-point k-mesh for the density of states): 16 s on 16 vCPUs (AMD EPYC).", "r²SCAN+rVV10+SOC single point with density of states (8 atoms, 75 k-points, 600-point k-mesh for the density of states): 84 s on 16 vCPUs (AMD EPYC).", "r²SCAN+rVV10+SOC single point with band energies (8 atoms, 75 k-points, bands at 10 k-points): 18 s on 16 vCPUs (AMD EPYC).", "Together these used 63 vCPU-minutes."]}}